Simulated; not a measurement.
{"formula": "Li4Am(BO3)2", "space_group": "P4_2/mnm", "property": "effective masses", "method": {"name": "r²SCAN without spin–orbit coupling or phonons, as the bare bands' conductivity masses, averaged over each edge's carriers at 300 K", "program": "The DFT code and BoltzTraP2 26.3.1"}, "notes": ["A carrier's mass is the harmonic mean over directions.", "The distance to the next band is the least at one k-point, among the states within 0.1 eV of the edge.", "A density-of-states mass is that of one band with both spins which would hold as many carriers.", "The moments are held in their order, which a real crystal may have lost at 300 K. Another order, even of nearly the same energy, can halve or double a heavy mass.", "Values are capped at 50 mₑ. A heavier mass is only rough, and the interpolation's noise can make it far too light.", "In reality an actinide's 5f bands are much changed by spin–orbit coupling and by correlation, which are left out, so the figures for any edge that is made of them are only a rough guide.", "The remaining notes are on the crystal's structure and ground state.", "Nearly all the compounds of Am from which the hull is built are copies of like elements' compounds, so a missing competing phase is likelier than usual.", "A partly filled 5f shell has several states in r²SCAN, and a calculation can end in one that is up to 0.1 eV per atom above the lowest, with another gap and another ranking of the magnetic orders. In our tests against measurement, r²SCAN bound trivalent americium too weakly, by about 0.8 eV for each Am atom, and tetravalent by 0.4. So it can make americium divalent where it really isn't.", "The ground state's moments on americium are the spins alone, without the orbital moments that spin–orbit coupling brings. In trivalent americium, the usual kind, the orbital moment cancels the spin, so americium may really have no moment.", "r²SCAN puts the filled 5f levels of americium too high and the empty ones too low, so the real gap may be much wider than r²SCAN's, as it was by 1.5 to 2 eV in our tests of three dioxides.", "With spin–orbit coupling a gap in r²SCAN is usually too narrow, so it needn't be nearer the real one than the gap without.", "r²SCAN can choose the wrong magnetic order, or give one to a crystal that really has none."], "caution": "Some of these results are doubtful; see the notes after them.", "structure": {"cell": {"a": 9.026, "c": 3.384}, "sites": [["Li", "8i", 0.1925, 0.4974, 0], ["Am", "2a", 0, 0, 0], ["B", "4f", 0.2481, 0.2481, 0], ["O", "4f", 0.3564, 0.3564, 0], ["O", "8i", 0.1014, 0.2911, 0]], "relaxed_in": "r²SCAN", "starting_structure": "a guess, made by putting other elements into another crystal's structure, with its cell estimated from like compounds, by learned potentials and a fit to DFT's volumes"}, "values": {"electron_mass_mₑ": 0.6, "electron_masses_by_direction_mₑ": {"in the ab plane": "over 50", "along c": 0.2}, "electron_density_of_states_mass_mₑ": 4.5, "effective_density_of_conduction_states_at_300_K_per_cm3": 2.4e+20, "conduction_bottom_at": "X", "distance_to_the_next_conduction_band_of_its_spin_eV": 0.0, "distance_to_the_conduction_bottom_of_the_other_spin_eV": 0.78, "hole_mass_mₑ": "over 50", "hole_masses_by_direction_mₑ": {"in the ab plane": "over 50", "along c": 30}, "hole_density_of_states_mass_mₑ": 29, "effective_density_of_valence_states_at_300_K_per_cm3": 3.8e+21, "valence_top_at": "R", "distance_to_the_next_valence_band_of_its_spin_eV": 0.0, "distance_to_the_valence_top_of_the_other_spin_eV": "over 3"}, "ground_state": {"method": "r²SCAN", "program": "dft", "energy_above_hull_meV_per_atom": 30, "magnetic_order": "ferromagnetic", "kind_of_order_is_decided_in_this_method": false}, "notes_on_the_results": {"notes": ["Spin–orbit coupling, which is left out, takes much of r²SCAN's gap, so the real masses may be far from these, and even several times lighter.", "Electrons, whose edge lies at X: 450 mₑ in the ab plane and 0.20 along c, with a harmonic mean of 0.60. Their density-of-states mass, that of one band with both spins which would hold as many carriers as all their valleys do, is 4.47 mₑ. Two bands of one spin meet at the edge, to within 5 meV. The other spin's edge lies about 0.78 eV higher.", "Holes, whose edge lies at R: 170 mₑ in the ab plane and 30.1 along c, with a harmonic mean of 67. Their density-of-states mass, that of one band with both spins which would hold as many carriers as all their valleys do, is 28.6 mₑ. Two bands of one spin meet at the edge, to within 5 meV. The other spin's edge lies about 3.70 eV lower.", "HSE06 puts the conduction bottom at Γ, so the electrons' masses may differ from these.", "HSE06 puts the valence top at Γ, so the holes' masses may differ from these.", "The gap of these bands, 0.26 eV, is well under HSE06's, 0.53, so a light band's mass is probably too light.", "The remaining notes are on the crystal's structure and ground state.", "The crystal's relaxation began in space group Pnnm with 26 atoms in the primitive cell, and ended within 0.03 Å of the higher symmetry of space group P4_2/mnm.", "The magnetic order is undecided, since the lowest states are too close to rank with confidence."], "on_the_method": {"known_error": "We have no test on magnets or on bands as narrow as its holes', whose masses depend strongly on the functional, and whose real carriers often hop as small polarons."}}, "run_times": {"this_property": ["r²SCAN single point with band energies, 7 runs (26 atoms, 128 k-points, spin-polarised): from 32 s (bands at 141 k-points) to 2.3 min (bands at 246 k-points) on 16 vCPUs, summing to 9.3 min.", "BoltzTraP2, band interpolation and Boltzmann transport (26 atoms, 12 bands, 644 irreducible k-points): 22 s on 4 vCPUs (Intel Xeon).", "Together these used 2.5 vCPU-hours."]}}